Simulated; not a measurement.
{"formula": "CaFeIrP2", "space_group": "I-4m2", "property": "relaxed structure and formation energy", "method": {"name": "r²SCAN", "program": "dft", "known_error": "On magnetic metals in our tests, it missed measured formation enthalpies by 0.08 eV per atom and volumes by 2% on average. Its competing phases and elements may have used any of our builds. Put on one zero, their energies agreed within 0.13 meV per atom in nine of ten, but about one magnetic run in fifty ended in another state."}, "notes": ["A learned potential took the relaxation's first steps, and DFT finished it. No distortion of lower symmetry was looked for, except any that an order of spins or orbitals brings, so the crystal may be unstable against one.", "The values with spin–orbit coupling rest on a further run, with no atom moved and the spins started along c. All the others leave it out.", "The hull is built from a list of measured and predicted phases of these elements, in the same method. Most of those were relaxed by a learned potential and then loosely by DFT, which in a few left the potential's cell as it was.", "In our tests the cohesive energies of 22 transition metals missed by 0.4 eV per atom on average, and a compound carries its elements' errors in proportion.", "The states at the Fermi level are averaged over about 0.1 eV.", "Our list of phases has no other structure of this formula, so none was compared.", "r²SCAN puts the magnetic metals Cr, Fe and Co too low in energy beside many of their compounds, so one that has been made can seem unstable, most of all where that element is among its competing phases. In our tests, the formation energies of CoSb, Co₂P, Zr₂Co, HfCo₂, FeGe, FeSi and Cr₃Si lay about 0.1 to 0.2 eV per atom above measured ones, but those of Pt's alloys with Cr or Fe (CrPt₃, FePt, FePt₃ and Fe₃Pt) lay about as far below.", "r²SCAN can give a metal moments that are too large, or that the real one lacks, and can choose the wrong order."], "structure": {"cell": {"a": 4.014, "c": 9.74}, "sites": [["Ca", "2a", 0, 0, 0], ["Fe", "2c", 0, 0.5, 0.25], ["Ir", "2d", 0, 0.5, 0.75], ["P", "4e", 0, 0, 0.3695]], "relaxed_in": "r²SCAN", "before_relaxation": {"source": "a calculated one from the Alexandria database", "space_group": "I-4m2", "cell": {"a": 3.945, "c": 9.855}, "sites": [["Ca", "2a", 0, 0, 0], ["Fe", "2c", 0, 0.5, 0.25], ["Ir", "2d", 0, 0.5, 0.75], ["P", "4e", 0, 0, 0.3732]]}}, "values": {"formation_energy_eV_per_atom": -0.811, "energy_above_hull_meV_per_atom": 81, "cohesive_energy_eV_per_atom": 4.94, "band_gap_eV": 0.0, "states_at_fermi_level_per_eV_per_atom": 0.56, "unenhanced_sommerfeld_coefficient_mJ_per_K2_per_mol_of_atoms": 1.33, "density_g_per_cm3": 7.41, "volume_Å3_per_atom": 15.69, "magnetic_order": "antiferromagnetic", "kind_of_order_is_decided_in_this_method": true, "net_moment_μB_per_formula_unit": 0.0, "formation_energy_with_spin_orbit_eV_per_atom": -0.803, "band_gap_with_spin_orbit_eV": 0.0, "states_at_fermi_level_with_spin_orbit_per_eV_per_atom": 0.58, "dimensions_of_bonding": 3, "is_polar": false, "nearest_neighbours_Å": {"Fe–P": 2.32, "Ir–P": 2.32, "Ca–P": 3.11}, "neighbours": {"Ca": "8 P at 3.11 Å [2 more P at 3.60 Å]", "Fe": "4 P at 2.32 Å and 4 Ir at 2.84 Å [FeP₄ tetrahedron, angles 105 to 120°]", "Ir": "4 P at 2.32 Å and 4 Fe at 2.84 Å [IrP₄ tetrahedron, angles 105 to 120°]", "P": "2 Fe at 2.32 Å, 2 Ir at 2.32 Å, 1 P at 2.54 Å and 4 Ca at 3.11 Å"}, "shortest_distances_of_other_pairs_Å": {"Ca–Fe": 3.16, "Ca–Ir": 3.16}, "lowest_mixture_of_other_formulas": [{"formula": "CaFe2P2", "space_group": "I4/mmm", "share_of_atoms": 0.5, "formation_energy_eV_per_atom": -0.757, "structure_is_from": "the Materials Project"}, {"formula": "CaIr2P2", "space_group": "P3_221", "share_of_atoms": 0.5, "formation_energy_eV_per_atom": -1.026, "structure_is_from": "the Materials Project"}], "energy_above_that_mixture_meV_per_atom": 81}, "notes_on_the_results": {"notes": ["Through its 8 P, Ca shares faces with 4 Ca, edges with 4 Ca, 4 Fe and 4 Ir, and corners with 8 Fe and 8 Ir. Through its 4 P, Fe shares edges with 4 Ca and 4 Ir, and corners with 8 Ca and 4 Fe (Fe–P–Fe 120°). Through its 4 P, Ir shares edges with 4 Ca and 4 Fe, and corners with 8 Ca and 4 Ir (Ir–P–Ir 120°).", "The formation energy is relative to fcc Ca, ferromagnetic bcc Fe, fcc Ir and black P (measured enthalpies usually start from red P or else from white P, which lies higher)."]}, "run_times": {"relaxation_and_ground_state": ["The learned potential PET-OMat, first guess at the structure, which DFT may not use (5 atoms): 10 s on 4 vCPUs (Intel Xeon).", "r²SCAN single point, 13 runs: from 6 s (5 atoms, 576 k-points, light settings) to 35 s (10 atoms, 288 k-points, spin-polarised, light settings) on 4 vCPUs (AMD EPYC), summing to 3.6 min.", "r²SCAN single point, 3 runs (10 atoms, spin-polarised): from 15 s (288 k-points, light settings) to 18 s (576 k-points) on 16 vCPUs (AMD EPYC), summing to 49 s.", "r²SCAN relaxation, 5 runs (5 atoms, 512 k-points): from 11 s (6 steps) to 61 s (spin-polarised, 12 steps) on 4 vCPUs (AMD EPYC), summing to 3.7 min.", "r²SCAN relaxation (10 atoms, 240 k-points, spin-polarised, 8 steps): 22 s on 16 vCPUs (AMD EPYC).", "r²SCAN single point with band energies (10 atoms, 576 k-points, bands at 240 k-points, spin-polarised): 48 s on 16 vCPUs (AMD EPYC).", "r²SCAN single point with density of states (10 atoms, 5×5×5 k-mesh, 10×10×10 k-mesh for the density of states, spin-polarised): 21 s on 16 vCPUs (AMD EPYC).", "r²SCAN+SOC single point with density of states (10 atoms, 5×5×5 k-mesh, 10×10×10 k-mesh for the density of states): 49 s on 16 vCPUs (AMD EPYC).", "Together these used 81 vCPU-minutes."]}}